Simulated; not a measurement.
{"formula": "BaCuF5", "space_group": "Immm", "property": "electronic permittivity and Born charges", "method": {"name": "HSE06 perturbation theory, with the ions held, on the structure from r²SCAN", "program": "dft", "known_error": "In our tests of HSE06 on 19 crystals without moments, the electronic permittivity was typically 2% from the measured one, and at worst 35% too low."}, "notes": ["The indices and the reflectance, at normal incidence, hold well below the gap and above the vibrations, and the polarisability is by Clausius and Mossotti's relation. A single permittivity is a mean over directions, and the single index and the reflectance follow from the mean electronic permittivity. The principal indices are listed lowest first, and the birefringence is their spread.", "Tensors have x along a and y in the plane of a and b, and a Born tensor is that of the atom at its site's listed position, with a row for each direction of the field. An element's sites are numbered in the structure's order.", "The structure's stability wasn't tested in HSE06."], "caution": "Some of these results are doubtful; see the notes after them.", "values": {"electronic_permittivity": 2.67, "refractive_index": 1.63, "principal_refractive_indices": [1.492, 1.673, 1.729], "birefringence": 0.236, "reflectance_below_the_gap": 0.058, "electronic_polarisability_Å3_per_formula_unit": 8.2, "electronic_permittivity_tensor": [[2.23, 0, 0], [0, 2.99, 0], [0, 0, 2.8]], "born_charges_e": [{"site": "Ba", "mean": 2.7, "tensor": [[2.49, 0, 0], [0, 3.09, 0], [0, 0, 2.53]]}, {"site": "Cu", "mean": 2.21, "tensor": [[1.97, 0, 0], [0, 2.5, 0], [0, 0, 2.16]]}, {"site": "F1", "mean": -1.32, "tensor": [[-1.48, 0, 0], [0, -1.65, 0], [0, 0, -0.82]]}, {"site": "F2", "mean": -0.9, "tensor": [[-0.75, 0, 0], [0, -0.99, 0.41], [0, 0.31, -0.97]]}]}, "structure": {"cell": {"a": 4.66, "b": 5.325, "c": 7.737}, "sites": [["Ba", "2a", 0, 0, 0], ["Cu", "2c", 0.5, 0.5, 0], ["F", "2d", 0.5, 0, 0.5], ["F", "8l", 0, 0.2389, 0.3419]], "relaxed_in": "r²SCAN", "starting_structure": "a calculated one from the Alexandria database"}, "ground_state": {"method": "r²SCAN", "program": "dft", "energy_above_hull_meV_per_atom": 73, "magnetic_order": "none"}, "notes_on_the_results": {"notes": ["Where the gap without exact exchange is narrow or closed, as it is here, HSE06's electronic permittivity can be far off.", "The remaining notes are on the crystal's structure and ground state.", "Another structure of this formula, one built by analogy with a form of CuMgF₅, in space group P-1, lies 49 meV per atom below the crystal.", "In r²SCAN, a gap as narrow as this crystal's is often half the real one, or less."]}, "run_times": {"this_property": ["HSE06 single point (7 atoms, 75 k-points): 8 s on 16 vCPUs (AMD EPYC).", "HSE06 DFPT permittivity and Born charges with their ground state (7 atoms, 75 k-points, further k-points of its own for the field's response): 19 s on 16 vCPUs (AMD EPYC).", "Together these used 7.2 vCPU-minutes."]}}